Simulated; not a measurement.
{"formula": "Ce15B8N25", "space_group": "R-3c", "property": "a calculation that gave no result", "of": "relaxed structure and ground state", "method": {"name": "optB86b-vdW", "program": "VASP 6.6.1", "in_general": "The crystal is relaxed with density functional theory in VASP, a plane-wave PAW code, using optB86b-vdW, a nonlocal van der Waals functional, with spin. DFT starts from a learned potential's guess (PET-MAD or PET-OMat) where that lies near the starting structure, and from the starting structure too where the guess goes far. A few collinear magnetic orders are tried wherever a moment survives, and the relaxation keeps the starting symmetry unless such an order lowers it. All this is at 0 K, for perfectly ordered crystals, without zero-point energy, spin–orbit coupling or a Hubbard U. VASP gives the energies, forces and stresses, and our own optimiser moves the atoms and the cell, with the stress corrected for the finite cutoff."}, "notes": ["Its times may leave out other runs that it had begun."], "structure": {"relaxed_in": null, "starting_structure": "a measured one from the Crystallography Open Database", "before_relaxation": {"space_group": "R-3c", "cell": {"a": 14.5, "c": 21.155}, "sites": [["Ce", "18e", 0.1494, 0, 0.25], ["Ce", "36f", 0.0018, 0.2597, 0.8373], ["Ce", "36f", 0.0161, 0.158, 0.0719], ["B", "12c", 0, 0, 0.165], ["B", "36f", 0.029, 0.469, 0.626], ["N", "6b", 0, 0, 0], ["N", "36f", 0.003, 0.207, 0.957], ["N", "36f", 0.0077, 0.4833, 0.4203], ["N", "36f", 0.0147, 0.1063, 0.8333], ["N", "36f", 0.044, 0.453, 0.821]]}}, "notes_on_the_results": {"notes": ["It was stopped before it finished."]}, "run_times": {"this_calculation": ["The learned potential PET-MAD, first guess at the structure, which DFT may not use (96 atoms): 20 s on 4 vCPUs (AMD EPYC).", "VASP, optB86b-vdW single point (96 atoms, 4 k-points, spin-polarised, light settings): 3.0 h on 32 vCPUs (AMD EPYC).", "The learned potential PET-OMat, finite-difference Hessian to precondition DFT's relaxation (96 atoms): 24 s on 4 vCPUs (AMD EPYC).", "VASP, optB86b-vdW relaxation, unfinished (96 atoms, 3×3×3 k-mesh, spin-polarised): 5.0 h on 32 vCPUs (Intel Xeon).", "Together these used 257 vCPU-hours."]}}